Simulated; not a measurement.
{"formula": "Ca3AuN", "space_group": "Pm-3m", "property": "orbital make-up of the electronic states", "method": {"name": "r²SCAN, with Löwdin's projections of the states", "program": "our DFT code", "known_error": "In our tests on 61 crystals, our DFT code and VASP agreed within 0.05 eV on a centre and 1 point on a share nine times in ten, but another choice of orbitals often changes a share by 10 to 60% of itself, and typically moves a centre by 0.1 eV, or by 0.3 for an early metal's d and 0.7 for a metal's p."}, "notes": ["Our DFT code projects the states on free atoms' orbitals, made orthogonal by Löwdin's method, and our own script averages over energy, so counts and shares are approximate.", "A shell's centre is the mean energy of the middle 80% of its filled states, over all its element's atoms, and its marks are the means around their 10% and 90% points. Its count includes its share of the bonds, so a formally empty shell has one too.", "What a shell has below the lowest energy that is counted, as in the 2s bands of N, O and F, is left out, so its count can be short.", "Energies are from the Fermi level, and states are counted down to −12 eV. A shell may have gaps between its marks, so its centre is a mean and needn't be a level. Weight in a distant band can pull a mark far out, and the centre too.", "Densities of states are of both spins, and are converged to about 5%, except beside narrow peaks and in dips. Those at the Fermi level are averaged over about 0.1 eV, so beside a steep edge they take in its tail.", "The empty d shell of Ca is projected on for the shares, and not for the counts.", "The d shell of Ca is wide enough to take in part of the neighbours' states, so its weight at the Fermi level can be too high.", "These states are calculated without spin–orbit coupling, which would split Au 5d."], "caution": "Some of these results are doubtful; see the notes after them.", "structure": {"cell": {"a": 4.804}, "sites": [["Ca", "3c", 0, 0.5, 0.5], ["Au", "1a", 0, 0, 0], ["N", "1b", 0.5, 0.5, 0.5]], "relaxed_in": "r²SCAN", "starting_structure": "a measured one from the Crystallography Open Database"}, "values": {"filled_shells": {"Au 5d": {"electrons_per_atom": 9.9, "centre_eV": -4.47, "lower_mark_eV": -4.6, "upper_mark_eV": -4.3}, "N 2p": {"electrons_per_atom": 4.9, "centre_eV": -2.09, "lower_mark_eV": -2.8, "upper_mark_eV": -1.3}}, "states_at_the_fermi_level_per_eV_per_atom": 0.49, "mean_states_per_eV_per_atom_in_ranges_from_the_fermi_level": {"−1.5 to 0 eV": 0.34, "−0.3 to 0 eV": 0.51, "0 to 0.3 eV": 0.52, "0 to 1.5 eV": 0.52}, "shares_at_the_fermi_level_percent": {"Ca 3d": 42, "N 2p": 6, "Au 5d": 1, "the rest": 51}, "states_at_the_fermi_level_per_eV_per_atom_of_its_element": {"Ca 3d": 0.35, "Au 5d": 0.025, "N 2p": 0.15}}, "ground_state": {"method": "r²SCAN", "program": "our DFT code", "energy_above_hull_meV_per_atom": 34, "magnetic_order": "none"}, "notes_on_the_results": {"notes": ["Within 1.5 eV of the Fermi level the density of states, per eV and atom and averaged over about 0.1 eV, is highest (0.91) at +1.05 eV. It stays above half of that from −0.47 to +1.23 eV. Within 1.5 eV of the Fermi level it is lowest (0.080) at −1.15 eV.", "The rest of the states lies in shells that aren't named, such as most elements' outer s, or in no orbital, as between the atoms. At the Fermi level it is so large that the named shells are a poor description. Most metals' empty p shells aren't projected on, so their neighbours' counts and shares take in part of that weight.", "The remaining notes are on the crystal's structure and ground state.", "Spin–orbit coupling takes the ground state's density of states at the Fermi level from 0.49 to 0.38 per eV per atom."]}, "run_times": {"this_property": ["Our DFT code, r²SCAN single point with density of states, 2 runs (5 atoms, 8×8×8 k-mesh, 14×14×14 k-mesh for the density of states): 9 to 12 s each on 4 vCPUs (AMD EPYC).", "Of these, the runs added for the analysis of the shells (methods run: r²SCAN) used 36 vCPU-seconds.", "Of these, the runs added for the analysis of the Fermi level (methods run: r²SCAN) used 48 vCPU-seconds.", "A calculation may also rest on runs that weren't added for it."]}}